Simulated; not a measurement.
{"formula": "Sr2CoIr", "space_group": "R3m", "property": "orbital make-up of the electronic states", "method": {"name": "r²SCAN+rVV10, with Löwdin's projections of the states", "program": "our DFT code", "known_error": "In our tests on 61 crystals, our DFT code and VASP agreed within 0.05 eV on a centre and 1 point on a share nine times in ten, but another choice of orbitals often changes a share by 10 to 60% of itself, and typically moves a centre by 0.1 eV, or by 0.3 for an early metal's d and 0.7 for a metal's p."}, "notes": ["Our DFT code projects the states on free atoms' orbitals, made orthogonal by Löwdin's method, and our own script averages over energy, so counts and shares are approximate.", "A shell's centre is the mean energy of the middle 80% of its filled states, over all its element's atoms, and its marks are the means around their 10% and 90% points. Its count includes its share of the bonds, so a formally empty shell has one too.", "Energies are from the Fermi level, and states are counted down to −12 eV. A shell may have gaps between its marks, so its centre is a mean and needn't be a level. Weight in a distant band can pull a mark far out, and the centre too.", "Densities of states are of both spins, and are converged to about 5%, except beside narrow peaks and in dips. Those at the Fermi level are averaged over about 0.1 eV, so beside a steep edge they take in its tail.", "The rest of the states lies in shells that aren't named, such as most elements' outer s, or in no orbital, as between the atoms. Most metals' empty p shells aren't projected on, so their neighbours' counts and shares take in part of that weight.", "The empty d shell of Sr is projected on for the shares, and not for the counts.", "The d shell of Sr is wide enough to take in part of the neighbours' states, so its weight at the Fermi level can be too high.", "These states are calculated without spin–orbit coupling, which would split Ir 5d.", "The remaining notes are on the crystal's structure and ground state.", "r²SCAN puts the magnetic metals Cr, Fe and Co too low in energy beside many of their compounds, so one that has been made can seem unstable, most of all where that element is among its competing phases.", "r²SCAN+rVV10 can give a metal moments that are too large, or that the real one lacks, and can choose the wrong order."], "caution": "The crystal's structure or ground state is in some doubt; see the notes after the results.", "values": {"filled_shells": {"Co 3d": {"electrons_per_atom": 7.8, "centre_eV": -2.43, "lower_mark_eV": -4.0, "upper_mark_eV": -0.8}, "Ir 5d": {"electrons_per_atom": 8.4, "centre_eV": -2.68, "lower_mark_eV": -4.1, "upper_mark_eV": -1.1}}, "states_at_the_fermi_level_per_eV_per_atom": 0.6, "mean_states_per_eV_per_atom_in_ranges_from_the_fermi_level": {"−1.5 to 0 eV": 1.0, "−0.3 to 0 eV": 0.57, "0 to 0.3 eV": 0.63, "0 to 1.5 eV": 0.83}, "shares_at_the_fermi_level_percent": {"Sr 4d": 39, "Co 3d": 25, "Ir 5d": 15, "the rest": 21}, "states_at_the_fermi_level_per_eV_per_atom_of_its_element": {"Sr 4d": 0.47, "Co 3d": 0.59, "Ir 5d": 0.36}}, "structure": {"cell": {"a": 4.109, "c": 24.706}, "sites": [["Sr", "3a", 0, 0, 0], ["Sr", "3a", 0, 0, 0.1713], ["Co", "3a", 0, 0, 0.4189], ["Ir", "3a", 0, 0, 0.7524]], "relaxed_in": "r²SCAN+rVV10", "starting_structure": "a calculated one from the Alexandria database"}, "ground_state": {"method": "r²SCAN+rVV10", "program": "our DFT code", "energy_above_hull_meV_per_atom": 47, "magnetic_order": "antiferromagnetic"}, "notes_on_the_results": {"notes": ["Within 1.5 eV of the Fermi level the density of states, per eV and atom and averaged over about 0.1 eV, is highest (1.71) at −1.25 eV. It stays above half of that from −1.83 to −0.98 eV, which reaches beyond those 1.5 eV. Within 1.5 eV of the Fermi level it is lowest (0.47) at +0.35 eV.", "The remaining notes are on the crystal's structure and ground state.", "Against the structure on which the magnetic orders were first compared, the lowest one's relaxation strains the crystal by up to 2.1%."]}, "run_times": {"this_property": ["Our DFT code, r²SCAN+rVV10 single point with density of states, 2 runs (8 atoms, 10×10×10 k-mesh, 19×19×19 k-mesh for the density of states, spin-polarised): 2.4 to 2.7 min each on 16 vCPUs (AMD EPYC).", "Of these, the runs added for the analysis of the shells (methods run: r²SCAN+rVV10) used 38 vCPU-minutes.", "Of these, the runs added for the analysis of the Fermi level (methods run: r²SCAN+rVV10) used 43 vCPU-minutes.", "A calculation may also rest on runs that weren't added for it."]}}